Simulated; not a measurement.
{"material": "amorphous Ge₃₄Si₃₁Se₃₅", "nominal_atomic_percent": {"Ge": 34.0, "Se": 35.0, "Si": 31.0}, "how_its_cells_were_made": "A learned potential (a NEP) cooled 6 melts of about 100 atoms (starting temperature 1200 K) at 0.7 K/ps, under 0.3 GPa, and another, PET-MAD, annealed them. VASP, in r²SCAN+rVV10 without spin, then relaxed each glass's atoms and volume at 0 K. The melts were cooled under a load, which was chosen to bring six trial glasses near their measured densities. So fast a quench leaves more disorder than a real glass has, and the composition may really crystallise or unmix.", "cell": "Number 3 of 6. One cell's values scatter about the glass's.", "atoms_in_the_cell": {"Ge": 34, "Se": 35, "Si": 31}, "structure": {"method": "A learned potential's quench, last relaxed in r²SCAN+rVV10 by our DFT code.", "cubic_cell_side_angstrom": 13.548, "positions_angstrom": {"Ge": [[2.89, 12.97, 1.6], [5.56, 5.91, 10.84], [2.78, 8.02, 9.98], [12.56, 2.23, 2.22], [13.33, 13.36, 12.28], [3.93, 0.81, 12.01], [3.88, 7.81, 0.05], [7.51, 2.54, 11.04], [12.52, 9.61, 0.2], [10.12, 1.81, 2.21], [7.23, 5.66, 9.07], [11.45, 7.36, 6.44], [3.83, 3.14, 12.7], [3.77, 11.85, 3.63], [6.06, 4.07, 12.32], [10.26, 12.82, 7.36], [5.85, 0.86, 10.5], [0.39, 0.45, 3.29], [1.6, 2.52, 9.69], [5.28, 0.03, 4.48], [7.4, 7.57, 7.49], [4.3, 2.39, 4.55], [2.11, 4.21, 11.37], [4.69, 12.5, 13.46], [9.69, 3.37, 7.48], [10.71, 0.33, 12.47], [5.37, 1.7, 8.25], [10.3, 1.43, 6.13], [12.17, 5.79, 11.81], [7.46, 3.24, 8.62], [9.58, 8.78, 7.4], [5.14, 13.13, 6.86], [6.57, 11.39, 7.87], [10.9, 5.4, 1.45]], "Se": [[12.86, 1.94, 9.2], [3.74, 5.12, 7.87], [0.86, 9.96, 4.59], [7.49, 6.85, 1.14], [2.67, 1.78, 2.62], [13.05, 10.69, 11.44], [10.03, 8.98, 13.19], [13.25, 2.49, 13.38], [8.99, 5.98, 10.74], [6.19, 0.75, 0.84], [9.16, 0.36, 9.19], [7.28, 10.49, 1.43], [2.79, 12.43, 7.25], [10.22, 8.95, 9.74], [1.39, 7.46, 1.84], [5.09, 4.72, 2.32], [12.3, 11.86, 8.13], [7.86, 11.29, 11.62], [12.53, 1.97, 5.5], [0.56, 12.5, 1.19], [3.38, 7.19, 5.14], [4.28, 11.19, 10.64], [5.98, 8.14, 11.79], [1.65, 8.81, 8.05], [8.12, 11.05, 4.68], [10.89, 11.62, 2.24], [2.31, 2.2, 6.0], [7.42, 3.3, 4.51], [6.84, 6.74, 5.31], [4.06, 9.69, 2.45], [2.16, 0.32, 10.45], [0.41, 5.15, 6.55], [13.35, 6.77, 9.96], [1.98, 8.31, 12.23], [10.01, 8.49, 3.44]], "Si": [[3.26, 2.86, 7.93], [2.41, 8.55, 3.61], [11.51, 3.78, 8.95], [9.81, 13.31, 1.04], [9.19, 6.48, 2.66], [9.69, 12.46, 10.87], [12.35, 5.84, 8.12], [7.66, 12.78, 1.69], [10.32, 5.21, 6.0], [3.32, 5.75, 10.03], [3.52, 8.96, 6.65], [9.61, 2.52, 12.25], [10.54, 4.27, 10.97], [8.72, 11.04, 6.88], [7.54, 13.17, 3.99], [9.3, 3.57, 0.81], [3.24, 3.75, 1.38], [7.03, 4.59, 0.88], [12.75, 4.52, 2.82], [0.41, 4.67, 12.99], [5.6, 9.16, 7.81], [11.7, 7.25, 0.03], [8.91, 1.54, 4.24], [9.47, 9.9, 1.73], [11.26, 10.94, 9.98], [6.35, 12.11, 10.12], [2.77, 10.91, 5.57], [8.52, 5.35, 4.59], [1.21, 5.12, 1.66], [12.33, 4.29, 5.16], [4.84, 9.12, 10.02]]}}, "density": {"method": "The volume that VASP's r²SCAN+rVV10 gave after the learned potential's quench.", "known_error": "It was about 4% under the measured density in 32 chalcogenide glasses and films.", "g_per_cm3": 4.08}, "thermal_conductivity": {"method": "Calculated by the harmonic theory of Allen and Feldman, in r²SCAN+rVV10 without spin, by our plane-wave PAW DFT code. That relaxed the cell's atoms again at its volume, to 0.003 eV/Å, and found its force constants by perturbation theory, at 300 eV and Γ. They were interpolated to 4×4×4 wavevectors, with the long-ranged forces of the Born charges. A mode's diffusivity sums its couplings to the others by the heat flux, and we gave that sum's delta function a Gaussian's standard deviation of 0.57 meV, which is four spacings of the lower half of the modes. The modes have Bose–Einstein statistics, and the structure is frozen at every temperature. Anharmonicity, the long free paths of sound waves, any electrons' heat and a film's interfaces are left out.", "known_error": "It usually reads low, and it failed its check on changes. For about 35 chalcogenide glasses and films at room temperature, it gave a median of about 0.75 of the measured value, and 0.6 to 1.15 for eight in ten. Most bulk selenides read about 0.7, as did Ge₂Sb₂Te₅, the best-measured film, while one laboratory's films and two Te-rich glasses mostly read high. It followed the changes among bulk Ge–Ga–Se glasses, but among like tellurides it did worse than assuming none. Other temperatures are unchecked, and many such glasses soften or crystallise below 600 K.", "at_300_k_w_per_m_k": 0.245, "along_x_y_and_z_at_300_k_w_per_m_k": [0.212, 0.263, 0.261], "by_temperature_w_per_m_k": {"100 K": 0.203, "150 K": 0.226, "200 K": 0.236, "250 K": 0.242, "300 K": 0.245, "400 K": 0.248, "500 K": 0.25, "600 K": 0.251}}, "dielectric_response": {"method": "Perturbation theory in r²SCAN+rVV10 by our DFT code, on one shifted k-point, with the ions' part from the harmonic modes at Γ. One soft mode can dominate that part in a cell.", "known_error": "These weren't checked against measurements, and defect levels in a quenched cell's gap can inflate them. In 99 chalcogenide cells the electronic constant was a median 6% above that of a method in VASP, and the static one 9%. In this cell, the program warned that the k-points may be too few for this response.", "electronic_dielectric_constant": 10.9, "static_dielectric_constant": 15.1, "mean_born_charges_e": {"Ge": 0.78, "Se": -1.77, "Si": 1.14}}, "run_times": ["r²SCAN+rVV10 relaxation, perturbation theory with a field and Allen–Feldman sums in our DFT code (100 atoms): 680 s on 16 vCPUs (AMD EPYC)."]}